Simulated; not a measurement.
{"material": "amorphous Al₅₁B₄₉ oxide", "family": "silicate glasses and oxynitrides", "design": {"base": "Al", "second": "B", "second_percent": 49, "third": null, "third_percent": 0, "fourth": null, "fourth_percent": 0, "nitrogen": 0}, "nominal_atomic_percent": {"Al": 20.4, "B": 19.6, "O": 60.0}, "method": "One cell of this glass, which learned potentials quenched from the melt and DFT then relaxed. One cell's values scatter about the glass's. Springs kept the hot anions from pairing. So fast a quench leaves more disorder than a real glass has, and the composition may really crystallise or unmix. VASP then calculated the cells in r²SCAN+rVV10 at one k-point, without spin. A learned potential proposes how the ions follow a strain or a field, and directions in which it slides are pinned. That can leave one cell's modulus a fifth too high. The moduli are Voigt's averages, an upper bound. Neighbours are counted within 1.32 times the cation's usual distance to its three nearest anions, and their means are over the cations. The mean bond length averages each kind of bond's median. The formation energy is from the elements' crystals and molecules, with no correction. The electrons' responses are plain r²SCAN's. The spectrum is of independent electrons on a finer mesh, with the empty bands raised by HSE06's shift. Tauc's line is fitted where α is 30,000 to 200,000 per cm, and no gap is given where it ends well below the cells' lowest transitions. The index is at 633 nm, from ε∞ in a finite field, with that spectrum's dispersion.", "check_against_measurements": {"summary": "Against measurements on dense films and bulk glasses of oxides and oxynitrides, this method's mean error, and its root-mean-square error in a change, were: density 1% low and 5% (45 cases); Young's modulus 18% low and 21% (29 cases); index 1% high and 3% (34 cases); dielectric constant κ 3% low and 37% (76 cases); Tauc gap 13% low and 23% (31 cases, and 1 with no value). Over amorphous materials of all sorts, they were 1% high and 2% for 50 bond lengths, and 1% high and 13% for 53 coordination numbers. No formation energy or thermal conductivity was compared.", "properties": {"density": {"bar": "met", "least_change_taken_as_resolved": "12%"}, "Young's modulus": {"bar": "missed, with an error in a change of 21% (23% among films), against a bar of 11% and 64% for predicting no change", "least_change_taken_as_resolved": "26%"}, "refractive index": {"bar": "missed, with an error in a change of 4.1% among films, against a bar of 3.5% and 19% for predicting no change", "least_change_taken_as_resolved": "7%"}, "dielectric constant κ": {"bar": "missed, with an error in a change of 37% (45% among films), against a bar of 15% and 90% for predicting no change", "least_change_taken_as_resolved": "57%"}, "Tauc gap": {"bar": "missed, with an error in a change of 23%, against a bar of 9% and 39% for predicting no change", "least_change_taken_as_resolved": "26%"}, "mean bond length": {"bar": "missed, with an error in a change of 2.7% among films, against a bar of 2% and 22% for predicting no change", "least_change_taken_as_resolved": "4%"}, "mean coordination number": {"bar": "missed, with an error in a change of 13% (15% among films), against a bar of 10% and 69% for predicting no change", "least_change_taken_as_resolved": "17%"}}}, "atoms_in_the_cell": {"Al": 20, "B": 20, "O": 60}, "density_g_per_cm3": 2.595, "youngs_modulus_gpa": 77.332, "mean_coordination": 3.825, "mean_bond_length_angstrom": 1.639, "formation_energy_ev_per_atom": -2.86, "static_dielectric_constant": 6.647, "refractive_index": 1.591, "tauc_gap_ev": 6.721, "bulk_modulus_gpa": 63.559, "shear_modulus_gpa": 29.807, "electronic_dielectric_constant": 2.501, "hse06_gap_between_levels_at_gamma_ev": 6.125, "failures": [], "structure_from_the_learned_potential": {"cubic_cell_side_angstrom": 10.319, "positions_angstrom": {"Al": [[1.029, 8.497, 0.602], [9.799, 3.449, 6.948], [0.47, 5.001, 4.622], [2.115, 9.612, 8.634], [8.737, 1.148, 1.377], [4.035, 9.255, 6.179], [3.366, 4.614, 8.157], [7.302, 6.733, 10.008], [3.108, 6.237, 5.184], [1.154, 8.177, 6.298], [9.849, 7.919, 3.391], [6.842, 2.296, 5.869], [8.87, 8.941, 6.057], [8.413, 4.937, 3.248], [2.857, 4.696, 2.423], [5.376, 9.293, 8.68], [2.039, 2.491, 6.292], [7.328, 4.888, 6.263], [6.652, 8.699, 3.759], [5.956, 0.459, 0.877]], "B": [[9.863, 6.449, 6.527], [0.689, 5.612, 0.555], [3.56, 2.339, 1.221], [4.819, 6.438, 1.382], [5.6, 3.794, 9.464], [6.953, 3.321, 1.187], [0.511, 0.716, 9.899], [2.496, 2.298, 9.201], [5.889, 6.018, 4.146], [3.876, 8.574, 0.56], [9.223, 4.782, 9.414], [5.179, 0.267, 3.803], [8.839, 2.361, 3.788], [8.186, 8.669, 1.36], [6.221, 7.401, 7.455], [3.826, 1.905, 4.868], [1.63, 6.738, 8.909], [0.1, 0.481, 6.943], [4.545, 4.32, 5.616], [6.124, 1.495, 8.26]], "O": [[3.055, 2.84, 10.266], [9.143, 0.12, 6.874], [6.147, 1.12, 6.947], [3.824, 7.463, 1.293], [2.67, 9.059, 0.063], [4.398, 5.342, 2.019], [7.424, 8.783, 5.265], [4.896, 9.616, 4.695], [9.715, 6.122, 3.563], [7.162, 1.942, 1.123], [10.273, 8.654, 4.943], [3.599, 3.22, 5.257], [0.431, 9.669, 9.702], [8.516, 7.715, 0.499], [7.099, 5.35, 4.39], [3.662, 5.138, 6.515], [5.325, 8.36, 7.034], [6.524, 6.29, 6.841], [9.988, 1.486, 0.207], [0.831, 6.38, 5.97], [8.018, 5.36, 9.172], [1.73, 1.121, 9.247], [4.82, 4.785, 8.999], [2.026, 5.508, 8.686], [0.569, 8.522, 2.191], [2.868, 7.968, 5.623], [7.726, 4.104, 1.942], [5.959, 10.133, 2.759], [4.876, 1.581, 4.073], [0.443, 1.803, 6.949], [9.55, 7.627, 7.116], [5.997, 2.79, 8.614], [2.141, 5.352, 3.979], [5.788, 3.803, 5.998], [3.732, 9.856, 7.905], [6.178, 0.495, 9.206], [8.077, 3.267, 6.651], [9.428, 1.547, 2.897], [6.027, 6.614, 0.83], [8.197, 8.418, 2.752], [4.702, 5.423, 4.598], [5.029, 9.201, 0.161], [9.831, 5.03, 0.331], [1.16, 9.878, 7.024], [9.421, 3.674, 4.021], [0.924, 3.806, 5.875], [6.622, 7.823, 8.729], [1.591, 5.26, 1.408], [7.83, 9.956, 0.983], [7.67, 2.013, 4.38], [3.076, 2.957, 2.315], [9.916, 3.994, 8.572], [9.108, 5.372, 6.262], [5.776, 7.211, 3.601], [2.726, 2.898, 7.959], [5.977, 3.85, 0.435], [1.831, 7.834, 8.125], [0.914, 6.901, 10.119], [2.924, 1.09, 5.491], [4.45, 1.349, 1.142]]}}, "structure_relaxed_by_dft": {"cubic_cell_side_angstrom": 10.316, "positions_angstrom": {"Al": [[1.025, 8.501, 0.606], [9.792, 3.446, 6.948], [0.462, 4.99, 4.613], [2.123, 9.615, 8.635], [8.735, 1.155, 1.363], [4.037, 9.261, 6.175], [3.36, 4.614, 8.153], [7.294, 6.738, 10.002], [3.075, 6.236, 5.198], [1.163, 8.179, 6.304], [9.836, 7.927, 3.397], [6.836, 2.298, 5.853], [8.87, 8.914, 6.077], [8.411, 4.95, 3.238], [2.855, 4.69, 2.43], [5.38, 9.299, 8.672], [2.032, 2.49, 6.288], [7.328, 4.888, 6.243], [6.64, 8.693, 3.78], [5.967, 0.458, 0.876]], "B": [[9.881, 6.434, 6.533], [0.693, 5.615, 0.563], [3.567, 2.328, 1.229], [4.822, 6.438, 1.395], [5.605, 3.808, 9.457], [6.939, 3.325, 1.195], [0.507, 0.724, 9.893], [2.502, 2.296, 9.196], [5.88, 6.015, 4.129], [3.88, 8.576, 0.567], [9.21, 4.777, 9.422], [5.191, 0.271, 3.796], [8.848, 2.358, 3.776], [8.18, 8.671, 1.368], [6.22, 7.392, 7.446], [3.823, 1.904, 4.861], [1.633, 6.738, 8.91], [0.089, 0.479, 6.946], [4.538, 4.323, 5.604], [6.13, 1.512, 8.255]], "O": [[3.068, 2.828, 10.264], [9.128, 0.11, 6.874], [6.139, 1.126, 6.938], [3.825, 7.472, 1.318], [2.669, 9.053, 0.065], [4.395, 5.336, 2.024], [7.43, 8.701, 5.286], [4.929, 9.611, 4.699], [9.713, 6.132, 3.562], [7.156, 1.945, 1.136], [10.27, 8.644, 4.955], [3.587, 3.22, 5.248], [0.433, 9.67, 9.707], [8.505, 7.701, 0.517], [7.095, 5.347, 4.382], [3.649, 5.137, 6.515], [5.302, 8.342, 7.038], [6.521, 6.275, 6.842], [9.971, 1.502, 0.182], [0.856, 6.374, 5.969], [7.999, 5.353, 9.188], [1.733, 1.122, 9.242], [4.813, 4.793, 8.992], [2.017, 5.503, 8.681], [0.556, 8.531, 2.194], [2.867, 7.977, 5.618], [7.716, 4.114, 1.942], [5.966, 10.127, 2.75], [4.882, 1.585, 4.067], [0.433, 1.803, 6.95], [9.571, 7.613, 7.132], [6.021, 2.815, 8.598], [2.133, 5.342, 3.977], [5.787, 3.799, 5.98], [3.737, 9.865, 7.904], [6.173, 0.512, 9.207], [8.074, 3.265, 6.637], [9.441, 1.547, 2.877], [6.018, 6.62, 0.817], [8.192, 8.437, 2.766], [4.69, 5.438, 4.601], [5.033, 9.194, 0.154], [9.827, 5.034, 0.34], [1.152, 9.873, 7.036], [9.422, 3.682, 4.003], [0.914, 3.803, 5.873], [6.638, 7.834, 8.716], [1.606, 5.263, 1.406], [7.834, 9.957, 0.973], [7.682, 2.001, 4.376], [3.071, 2.953, 2.319], [9.901, 3.99, 8.573], [9.116, 5.365, 6.248], [5.782, 7.203, 3.564], [2.729, 2.898, 7.951], [5.954, 3.842, 0.441], [1.842, 7.835, 8.124], [0.916, 6.906, 10.122], [2.926, 1.082, 5.493], [4.45, 1.329, 1.151]]}}, "run_times": ["melt and quench on the learned potential PET-MAD-S 1.6, 6 runs (100 atoms): 5,063 to 7,289 s each on 4 vCPUs (AMD EPYC, Intel Xeon).", "r²SCAN+rVV10 relaxation in VASP, 6 runs (100 atoms): 172 to 395 s each on 16 vCPUs (AMD EPYC, Intel Xeon).", "r²SCAN response to a field in VASP, 4 runs (100 atoms): 541 to 691 s each on 16 vCPUs (Intel Xeon).", "r²SCAN+rVV10 force constants in VASP, 4 runs (100 atoms): 383 to 854 s each on 16 vCPUs (AMD EPYC, Intel Xeon).", "r²SCAN+rVV10 elastic constants in VASP, 5 runs (100 atoms): 502 to 876 s each on 16 vCPUs (AMD EPYC, Intel Xeon).", "HSE06 levels in VASP, 4 runs (100 atoms): 81 to 134 s each on 16 vCPUs (AMD EPYC, Intel Xeon).", "r²SCAN optical spectrum in VASP, 4 runs (100 atoms): 277 to 333 s each on 16 vCPUs (AMD EPYC, Intel Xeon).", "r²SCAN+rVV10 elastic constants in VASP, with no result: 786 s on 16 vCPUs (AMD EPYC)."]}